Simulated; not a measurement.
{"formula": "Ba2CuGe", "space_group": "R3m", "property": "Bader charges", "method": {"name": "r²SCAN+rVV10, with Bader's analysis of the density", "program": "our DFT code", "known_error": "In our tests on over 100 crystals, our DFT code's and VASP's mean charges of an element differed by 0.01 e in the median, and by about 0.3 e at most, in perchlorates, where our DFT code's match a calculation with all the electrons."}, "notes": ["Sites are numbered by element in the order of the structure's list, and are given only where an element's atoms differ by 0.05 e or more.", "A Bader charge is not an oxidation state: in a salt it's usually smaller, and in an alloy it also counts how the atoms share the space.", "Our own script averages the atoms' charges, and gives any maximum of the density on a bond between two like atoms of a non-metal or metalloid to those atoms.", "Electrons between the atoms, as in an electride, count as an atom's unless the density has a maximum there."], "values": {"mean_charges_e": {"Ba": 0.83, "Cu": -0.42, "Ge": -1.23}, "charges_of_unlike_sites_e": {"Ba1": 0.88, "Ba2": 0.77}, "mean_basin_volumes_Å3": {"Ba": 49.1, "Cu": 20.8, "Ge": 30.9}}, "structure": {"cell": {"a": 4.453, "c": 26.216}, "sites": [["Ba", "3a", 0, 0, 0], ["Ba", "3a", 0, 0, 0.1593], ["Cu", "3a", 0, 0, 0.413], ["Ge", "3a", 0, 0, 0.7464]], "relaxed_in": "r²SCAN+rVV10", "starting_structure": "a calculated one from the Alexandria database"}, "ground_state": {"method": "r²SCAN+rVV10", "program": "our DFT code", "energy_above_hull_meV_per_atom": 100, "magnetic_order": "none"}, "run_times": {"this_property": ["Our DFT code, r²SCAN+rVV10 single point with Bader charges (4 atoms, 1,350 k-points): 42 s on 4 vCPUs (AMD EPYC)."]}}